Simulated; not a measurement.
{"formula": "Mg(SH)I", "space_group": "P6_3mc", "property": "relaxed structure and formation energy", "method": {"name": "r²SCAN+rVV10", "program": "dft", "known_error": "On layered crystals in our tests, it missed measured formation enthalpies by 0.08 eV per atom and volumes by 1.9% on average. Its competing phases and elements may have used any of our builds. Put on one zero, their energies agreed within 0.13 meV per atom in nine of ten, but about one magnetic run in fifty ended in another state."}, "notes": ["A learned potential took the relaxation's first steps, and DFT finished it. No distortion of lower symmetry was looked for, except any that an order of spins or orbitals brings, so the crystal may be unstable against one.", "The values with spin–orbit coupling rest on a further run, with no atom moved. All the others leave it out.", "The hull is built from a list of measured and predicted phases of these elements, in the same method. Most of those were relaxed by a learned potential and then loosely by DFT, which in a few left the potential's cell as it was.", "The formation energy leaves out zero-point energy, which matters with so much hydrogen.", "Our list of phases has no other structure of this formula, so none was compared.", "The gap in r²SCAN+rVV10 is typically 20 to 30% too narrow, by our tests.", "With spin–orbit coupling a gap in r²SCAN+rVV10 is usually too narrow, so it needn't be nearer the real one than the gap without."], "values": {"formation_energy_eV_per_atom": -0.943, "energy_above_hull_meV_per_atom": 20, "cohesive_energy_eV_per_atom": 3.11, "band_gap_eV": 3.85, "gap_is_direct": false, "least_direct_gap_eV": 4.04, "density_g_per_cm3": 3.37, "volume_Å3_per_atom": 22.71, "magnetic_order": "none", "formation_energy_with_spin_orbit_eV_per_atom": -0.936, "band_gap_with_spin_orbit_eV": 3.51, "least_direct_gap_with_spin_orbit_eV": 3.69, "dimensions_of_bonding": 2, "is_polar": true, "nearest_neighbours_Å": {"H–S": 1.35, "Mg–S": 2.57, "Mg–I": 2.98}, "neighbours": {"Mg": "3 S at 2.57 Å and 3 I at 2.98 Å [MgS₃I₃ octahedron, angles 84 to 104°]", "H": "1 S at 1.35 Å, facing 3 I at 3.17 Å (S–H···I 132°)", "S": "1 H at 1.35 Å and 3 Mg at 2.57 Å", "I": "3 Mg at 2.98 Å"}, "lowest_mixture_of_other_formulas": [{"formula": "MgH4S2I2", "space_group": "Cmm2", "share_of_atoms": 0.562, "formation_energy_eV_per_atom": -0.548, "structure_is_by_analogy": true}, {"formula": "MgS", "space_group": "Fm-3m", "share_of_atoms": 0.25, "formation_energy_eV_per_atom": -1.699, "structure_is_from": "the Materials Project"}, {"formula": "MgI2", "space_group": "P-3m1", "share_of_atoms": 0.188, "formation_energy_eV_per_atom": -1.223, "structure_is_from": "the Materials Project"}], "energy_above_that_mixture_meV_per_atom": 20}, "structure": {"cell": {"a": 4.053, "c": 12.774}, "sites": [["Mg", "2b", "1/3", "2/3", 0], ["H", "2a", 0, 0, 0.1879], ["S", "2a", 0, 0, 0.0825], ["I", "2b", "1/3", "2/3", 0.3551]], "relaxed_in": "r²SCAN+rVV10", "before_relaxation": {"source": "a calculated one, made by putting other elements into a structure from the Materials Project or the Crystallography Open Database and relaxing it with the learned potential PET-OMat", "space_group": "P6_3mc", "cell": {"a": 4.096, "c": 13.499}, "sites": [["Mg", "2b", "1/3", "2/3", 0], ["H", "2a", 0, 0, 0.1798], ["S", "2a", 0, 0, 0.0795], ["I", "2b", "1/3", "2/3", 0.3644]]}}, "notes_on_the_results": {"notes": ["Through its 3 S and 3 I, Mg shares edges with 6 Mg.", "The strongest bonds, judged by their lengths, form layers, and the shortest contact between those is H–I at 3.17 Å.", "The formation energy is relative to hcp Mg, H₂ molecules, orthorhombic S₈ and solid I₂.", "No moments survive from a start with parallel spins.", "The band gap is indirect, from Γ to M. The least direct gap lies at Γ."]}, "run_times": {"relaxation_and_ground_state": ["r²SCAN+rVV10 single point, 2 runs (8 atoms): 3 s (50 k-points) and 15 s (72 k-points, spin-polarised) on 4 vCPUs (Intel Xeon 6975P-C).", "r²SCAN+rVV10 relaxation, 2 runs (8 atoms): 10 s (72 k-points, 7 steps) and 16 s (243 k-points, 4 steps) on 4 vCPUs.", "r²SCAN+rVV10 single point with band energies, 2 runs (8 atoms, 72 k-points): 7 s (bands at 8 k-points) and 11 s (bands at 49 k-points) on 4 vCPUs (Intel Xeon 6975P-C).", "r²SCAN+rVV10+SOC single point with band energies, 2 runs (8 atoms, 50 k-points): 9 s (bands at 7 k-points) and 13 s (with a search for the band edges over many further k-points) on 4 vCPUs.", "Together these used 5.6 vCPU-minutes."]}}